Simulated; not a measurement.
{"series": "A molecule breaks one of a surface atom's bonds (the etchant: HF; the proton's relay: HF; the surface: α-cristobalite SiO₂(101) with 4.9 F per nm²; the site: 1; the atom's end groups at first: F; the kind of bond: one to the solid; the earlier steps' gas: HF)", "what_changes": "the number of earlier steps on that atom", "about": "These values are gathered from the members' own records, and the series may have further members that aren't given here. A pair of members is compared in the methods that have both. The methods disagree on it if two put it in opposite orders, each by more than any stated margin, and it's otherwise too close to tell if one is within that margin. Signs are counted likewise. A percentage is null where the mean size is within the margin. Agreement between methods doesn't show that they're right.", "quantities": [{"quantity": "the barrier from the lowest earlier minimum on the surface to the saddle, in eV", "methods_and_checks": [{"for": ["0, (*O)₃SiF, bond to *O (a back bond)", "1, (*O)₂SiF₂, bond to *O (a back bond)"], "about": "Plane-wave PAW DFT on slabs in VASP 6.6.1, with no zero-point terms. A learned potential proposed the structures, r²SCAN+rVV10 converged them, and any other method is a single point on those. Where 17 saddles from the same search were set against experiments, mostly for small molecules on silicon and metals, r²SCAN+rVV10's energy from the gas was off by 0.38 eV on average (70% of their mean size), and too low in 16. Against seven measured activation energies of eliminations from silanes, halodisilanes and germanes in the gas, r²SCAN+rVV10 with zero-point terms was off by 0.18 eV on average (8%), and missed our mark on the changes between like reactions (0.28 eV off, or about 100% of their mean size). On those molecules ωB97M-V (7%) and CCSD(T) (5%) met our marks. The highest step of one atom's removal didn't predict the measured activation energies of eight whole etches of Si and SiO₂, and missed our mark. Three of those, all by halogens or their atoms, had a stage for which no path to a stable product was found, and the other five were off by 0.8 eV on average (about 80%). These checks, and any counts of repeated searches, are from calculations in our DFT code, another code. The quickest 26 of 28 steps that were searched afresh in both codes had the same sort of outcome, though in one a search found only a part of the path. Their r²SCAN+rVV10 barriers and other energies differed by a mean 0.018 eV (under 2%), and by at most 0.05 eV but for two reaction energies (0.13 and 0.28 eV), whose searches probably found different products. The other 2 weren't compared. RPBE has no dispersion term, so can put a state that dispersion binds, as it does a large adsorbed molecule, far too high. The methods' agreement is therefore also counted without it. A value “on a cluster” is a hybrid's on the slab, corrected to the named method on a cluster that is cut from it, and so isn't independent of that hybrid's."}, {"for": ["2, (*O)SiF₃, bond to *O (a back bond)"], "about": "Plane-wave PAW DFT on slabs in VASP 6.6.1, with no zero-point terms. A learned potential proposed the structures, r²SCAN+rVV10 converged them, and any other method is a single point on those. Where 17 saddles from the same search were set against experiments, mostly for small molecules on silicon and metals, r²SCAN+rVV10's energy from the gas was off by 0.38 eV on average (70% of their mean size), and too low in 16. Against seven measured activation energies of eliminations from silanes, halodisilanes and germanes in the gas, r²SCAN+rVV10 with zero-point terms was off by 0.18 eV on average (8%), and missed our mark on the changes between like reactions (0.28 eV off, or about 100% of their mean size). On those molecules ωB97M-V (7%) and CCSD(T) (5%) met our marks. The highest step of one atom's removal didn't predict the measured activation energies of eight whole etches of Si and SiO₂, and missed our mark. Three of those, all by halogens or their atoms, had a stage for which no path to a stable product was found, and the other five were off by 0.8 eV on average (about 80%). These checks, and any counts of repeated searches, are from calculations in our DFT code, another code. The quickest 26 of 28 steps that were searched afresh in both codes had the same sort of outcome, though in one a search found only a part of the path. Their r²SCAN+rVV10 barriers and other energies differed by a mean 0.018 eV (under 2%), and by at most 0.05 eV but for two reaction energies (0.13 and 0.28 eV), whose searches probably found different products. The other 2 weren't compared. RPBE has no dispersion term, so can put a state that dispersion binds, as it does a large adsorbed molecule, far too high. The methods' agreement is therefore also counted without it."}], "members": [{"member": "0, (*O)₃SiF, bond to *O (a back bond)", "r²SCAN+rVV10": 0.95, "CCSD(T) on a cluster": 1.21, "HSE06-D3(BJ)": 1.05, "rev-vdW-DF2": 0.88, "RPBE": 1.14, "ωB97M-V on a cluster": 1.07}, {"member": "1, (*O)₂SiF₂, bond to *O (a back bond)", "r²SCAN+rVV10": 0.8, "CCSD(T) on a cluster": 1.12, "HSE06-D3(BJ)": 1.0, "rev-vdW-DF2": 0.82, "RPBE": 1.33, "ωB97M-V on a cluster": 0.96}, {"member": "2, (*O)SiF₃, bond to *O (a back bond)", "note": "A proton is held on the way by the surface's own O, so the surface helps this path as a base or a relay would. The relay gives its proton to a neighbouring silanol, which delivers it at the saddle. ", "r²SCAN+rVV10": 1.02, "HSE06-D3(BJ)": 1.05, "rev-vdW-DF2": 1.03, "RPBE": 1.25}], "agreement": {"margin": 0.03, "all methods but CCSD(T) on a cluster and RPBE and ωB97M-V on a cluster": {"on_each_member's_sign": {"agree": 3, "disagree": 0}, "on_each_pair's_order": {"agree": 2, "disagree": 0, "too_close_to_tell": 1}}, "all methods": {"on_each_member's_sign": {"agree": 3, "disagree": 0}, "on_each_pair's_order": {"agree": 0, "disagree": 2, "too_close_to_tell": 1}}, "HSE06-D3(BJ) against r²SCAN+rVV10": {"on_each_member's_sign": {"agree": 3, "disagree": 0}, "on_each_pair's_order": {"agree": 2, "disagree": 0, "too_close_to_tell": 1}, "mean_difference": 0.11, "mean_absolute_difference_as_percent_of_the_mean_size": 11.9, "mean_absolute_difference_in_changes_between_members_as_percent_of_their_mean_size": 77.3}, "rev-vdW-DF2 against r²SCAN+rVV10": {"on_each_member's_sign": {"agree": 3, "disagree": 0}, "on_each_pair's_order": {"agree": 3, "disagree": 0}, "mean_difference": -0.0133, "mean_absolute_difference_as_percent_of_the_mean_size": 3.6, "mean_absolute_difference_in_changes_between_members_as_percent_of_their_mean_size": 40.9}, "RPBE against r²SCAN+rVV10": {"on_each_member's_sign": {"agree": 3, "disagree": 0}, "on_each_pair's_order": {"agree": 1, "disagree": 2}, "mean_difference": 0.317, "mean_absolute_difference_as_percent_of_the_mean_size": 34.3, "mean_absolute_difference_in_changes_between_members_as_percent_of_their_mean_size": 154.5}, "CCSD(T) on a cluster against r²SCAN+rVV10": {"on_each_member's_sign": {"agree": 2, "disagree": 0}, "on_each_pair's_order": {"agree": 1, "disagree": 0}, "mean_difference": 0.29, "mean_absolute_difference_as_percent_of_the_mean_size": 33.1, "mean_absolute_difference_in_changes_between_members_as_percent_of_their_mean_size": 40.0}, "ωB97M-V on a cluster against r²SCAN+rVV10": {"on_each_member's_sign": {"agree": 2, "disagree": 0}, "on_each_pair's_order": {"agree": 1, "disagree": 0}, "mean_difference": 0.14, "mean_absolute_difference_as_percent_of_the_mean_size": 16.0, "mean_absolute_difference_in_changes_between_members_as_percent_of_their_mean_size": 26.7}}}, {"quantity": "the largest rise on the whole way from the reactants to the products, any desorption included, in eV", "methods_and_checks": [{"for": ["0, (*O)₃SiF, bond to *O (a back bond)", "1, (*O)₂SiF₂, bond to *O (a back bond)"], "about": "Plane-wave PAW DFT on slabs in VASP 6.6.1, with no zero-point terms. A learned potential proposed the structures, r²SCAN+rVV10 converged them, and any other method is a single point on those. Where 17 saddles from the same search were set against experiments, mostly for small molecules on silicon and metals, r²SCAN+rVV10's energy from the gas was off by 0.38 eV on average (70% of their mean size), and too low in 16. Against seven measured activation energies of eliminations from silanes, halodisilanes and germanes in the gas, r²SCAN+rVV10 with zero-point terms was off by 0.18 eV on average (8%), and missed our mark on the changes between like reactions (0.28 eV off, or about 100% of their mean size). On those molecules ωB97M-V (7%) and CCSD(T) (5%) met our marks. The highest step of one atom's removal didn't predict the measured activation energies of eight whole etches of Si and SiO₂, and missed our mark. Three of those, all by halogens or their atoms, had a stage for which no path to a stable product was found, and the other five were off by 0.8 eV on average (about 80%). These checks, and any counts of repeated searches, are from calculations in our DFT code, another code. The quickest 26 of 28 steps that were searched afresh in both codes had the same sort of outcome, though in one a search found only a part of the path. Their r²SCAN+rVV10 barriers and other energies differed by a mean 0.018 eV (under 2%), and by at most 0.05 eV but for two reaction energies (0.13 and 0.28 eV), whose searches probably found different products. The other 2 weren't compared. RPBE has no dispersion term, so can put a state that dispersion binds, as it does a large adsorbed molecule, far too high. The methods' agreement is therefore also counted without it. A value “on a cluster” is a hybrid's on the slab, corrected to the named method on a cluster that is cut from it, and so isn't independent of that hybrid's."}, {"for": ["2, (*O)SiF₃, bond to *O (a back bond)"], "about": "Plane-wave PAW DFT on slabs in VASP 6.6.1, with no zero-point terms. A learned potential proposed the structures, r²SCAN+rVV10 converged them, and any other method is a single point on those. Where 17 saddles from the same search were set against experiments, mostly for small molecules on silicon and metals, r²SCAN+rVV10's energy from the gas was off by 0.38 eV on average (70% of their mean size), and too low in 16. Against seven measured activation energies of eliminations from silanes, halodisilanes and germanes in the gas, r²SCAN+rVV10 with zero-point terms was off by 0.18 eV on average (8%), and missed our mark on the changes between like reactions (0.28 eV off, or about 100% of their mean size). On those molecules ωB97M-V (7%) and CCSD(T) (5%) met our marks. The highest step of one atom's removal didn't predict the measured activation energies of eight whole etches of Si and SiO₂, and missed our mark. Three of those, all by halogens or their atoms, had a stage for which no path to a stable product was found, and the other five were off by 0.8 eV on average (about 80%). These checks, and any counts of repeated searches, are from calculations in our DFT code, another code. The quickest 26 of 28 steps that were searched afresh in both codes had the same sort of outcome, though in one a search found only a part of the path. Their r²SCAN+rVV10 barriers and other energies differed by a mean 0.018 eV (under 2%), and by at most 0.05 eV but for two reaction energies (0.13 and 0.28 eV), whose searches probably found different products. The other 2 weren't compared. RPBE has no dispersion term, so can put a state that dispersion binds, as it does a large adsorbed molecule, far too high. The methods' agreement is therefore also counted without it."}], "members": [{"member": "0, (*O)₃SiF, bond to *O (a back bond)", "r²SCAN+rVV10": 0.95, "CCSD(T) on a cluster": 1.21, "HSE06-D3(BJ)": 1.05, "rev-vdW-DF2": 0.88, "RPBE": 1.14, "ωB97M-V on a cluster": 1.07}, {"member": "1, (*O)₂SiF₂, bond to *O (a back bond)", "r²SCAN+rVV10": 0.8, "CCSD(T) on a cluster": 1.12, "HSE06-D3(BJ)": 1.0, "rev-vdW-DF2": 0.82, "RPBE": 1.33, "ωB97M-V on a cluster": 0.96}, {"member": "2, (*O)SiF₃, bond to *O (a back bond)", "note": "A proton is held on the way by the surface's own O, so the surface helps this path as a base or a relay would. The relay gives its proton to a neighbouring silanol, which delivers it at the saddle. ", "r²SCAN+rVV10": 1.02, "HSE06-D3(BJ)": 1.05, "rev-vdW-DF2": 1.03, "RPBE": 1.25}], "agreement": {"margin": 0.03, "all methods but CCSD(T) on a cluster and RPBE and ωB97M-V on a cluster": {"on_each_member's_sign": {"agree": 3, "disagree": 0}, "on_each_pair's_order": {"agree": 2, "disagree": 0, "too_close_to_tell": 1}}, "all methods": {"on_each_member's_sign": {"agree": 3, "disagree": 0}, "on_each_pair's_order": {"agree": 0, "disagree": 2, "too_close_to_tell": 1}}, "HSE06-D3(BJ) against r²SCAN+rVV10": {"on_each_member's_sign": {"agree": 3, "disagree": 0}, "on_each_pair's_order": {"agree": 2, "disagree": 0, "too_close_to_tell": 1}, "mean_difference": 0.11, "mean_absolute_difference_as_percent_of_the_mean_size": 11.9, "mean_absolute_difference_in_changes_between_members_as_percent_of_their_mean_size": 77.3}, "rev-vdW-DF2 against r²SCAN+rVV10": {"on_each_member's_sign": {"agree": 3, "disagree": 0}, "on_each_pair's_order": {"agree": 3, "disagree": 0}, "mean_difference": -0.0133, "mean_absolute_difference_as_percent_of_the_mean_size": 3.6, "mean_absolute_difference_in_changes_between_members_as_percent_of_their_mean_size": 40.9}, "RPBE against r²SCAN+rVV10": {"on_each_member's_sign": {"agree": 3, "disagree": 0}, "on_each_pair's_order": {"agree": 1, "disagree": 2}, "mean_difference": 0.317, "mean_absolute_difference_as_percent_of_the_mean_size": 34.3, "mean_absolute_difference_in_changes_between_members_as_percent_of_their_mean_size": 154.5}, "CCSD(T) on a cluster against r²SCAN+rVV10": {"on_each_member's_sign": {"agree": 2, "disagree": 0}, "on_each_pair's_order": {"agree": 1, "disagree": 0}, "mean_difference": 0.29, "mean_absolute_difference_as_percent_of_the_mean_size": 33.1, "mean_absolute_difference_in_changes_between_members_as_percent_of_their_mean_size": 40.0}, "ωB97M-V on a cluster against r²SCAN+rVV10": {"on_each_member's_sign": {"agree": 2, "disagree": 0}, "on_each_pair's_order": {"agree": 1, "disagree": 0}, "mean_difference": 0.14, "mean_absolute_difference_as_percent_of_the_mean_size": 16.0, "mean_absolute_difference_in_changes_between_members_as_percent_of_their_mean_size": 26.7}}}, {"quantity": "the saddle's energy from the gas, in eV", "methods_and_checks": [{"for": ["0, (*O)₃SiF, bond to *O (a back bond)", "1, (*O)₂SiF₂, bond to *O (a back bond)"], "about": "Plane-wave PAW DFT on slabs in VASP 6.6.1, with no zero-point terms. A learned potential proposed the structures, r²SCAN+rVV10 converged them, and any other method is a single point on those. Where 17 saddles from the same search were set against experiments, mostly for small molecules on silicon and metals, r²SCAN+rVV10's energy from the gas was off by 0.38 eV on average (70% of their mean size), and too low in 16. Against seven measured activation energies of eliminations from silanes, halodisilanes and germanes in the gas, r²SCAN+rVV10 with zero-point terms was off by 0.18 eV on average (8%), and missed our mark on the changes between like reactions (0.28 eV off, or about 100% of their mean size). On those molecules ωB97M-V (7%) and CCSD(T) (5%) met our marks. The highest step of one atom's removal didn't predict the measured activation energies of eight whole etches of Si and SiO₂, and missed our mark. Three of those, all by halogens or their atoms, had a stage for which no path to a stable product was found, and the other five were off by 0.8 eV on average (about 80%). These checks, and any counts of repeated searches, are from calculations in our DFT code, another code. The quickest 26 of 28 steps that were searched afresh in both codes had the same sort of outcome, though in one a search found only a part of the path. Their r²SCAN+rVV10 barriers and other energies differed by a mean 0.018 eV (under 2%), and by at most 0.05 eV but for two reaction energies (0.13 and 0.28 eV), whose searches probably found different products. The other 2 weren't compared. RPBE has no dispersion term, so can put a state that dispersion binds, as it does a large adsorbed molecule, far too high. The methods' agreement is therefore also counted without it. A value “on a cluster” is a hybrid's on the slab, corrected to the named method on a cluster that is cut from it, and so isn't independent of that hybrid's."}, {"for": ["2, (*O)SiF₃, bond to *O (a back bond)"], "about": "Plane-wave PAW DFT on slabs in VASP 6.6.1, with no zero-point terms. A learned potential proposed the structures, r²SCAN+rVV10 converged them, and any other method is a single point on those. Where 17 saddles from the same search were set against experiments, mostly for small molecules on silicon and metals, r²SCAN+rVV10's energy from the gas was off by 0.38 eV on average (70% of their mean size), and too low in 16. Against seven measured activation energies of eliminations from silanes, halodisilanes and germanes in the gas, r²SCAN+rVV10 with zero-point terms was off by 0.18 eV on average (8%), and missed our mark on the changes between like reactions (0.28 eV off, or about 100% of their mean size). On those molecules ωB97M-V (7%) and CCSD(T) (5%) met our marks. The highest step of one atom's removal didn't predict the measured activation energies of eight whole etches of Si and SiO₂, and missed our mark. Three of those, all by halogens or their atoms, had a stage for which no path to a stable product was found, and the other five were off by 0.8 eV on average (about 80%). These checks, and any counts of repeated searches, are from calculations in our DFT code, another code. The quickest 26 of 28 steps that were searched afresh in both codes had the same sort of outcome, though in one a search found only a part of the path. Their r²SCAN+rVV10 barriers and other energies differed by a mean 0.018 eV (under 2%), and by at most 0.05 eV but for two reaction energies (0.13 and 0.28 eV), whose searches probably found different products. The other 2 weren't compared. RPBE has no dispersion term, so can put a state that dispersion binds, as it does a large adsorbed molecule, far too high. The methods' agreement is therefore also counted without it."}], "members": [{"member": "0, (*O)₃SiF, bond to *O (a back bond)", "r²SCAN+rVV10": 0.2, "CCSD(T) on a cluster": 0.67, "HSE06-D3(BJ)": 0.46, "rev-vdW-DF2": 0.26, "RPBE": 0.96, "ωB97M-V on a cluster": 0.49}, {"member": "1, (*O)₂SiF₂, bond to *O (a back bond)", "r²SCAN+rVV10": 0.09, "CCSD(T) on a cluster": 0.62, "HSE06-D3(BJ)": 0.44, "rev-vdW-DF2": 0.22, "RPBE": 1.2, "ωB97M-V on a cluster": 0.41}, {"member": "2, (*O)SiF₃, bond to *O (a back bond)", "note": "A proton is held on the way by the surface's own O, so the surface helps this path as a base or a relay would. The relay gives its proton to a neighbouring silanol, which delivers it at the saddle. ", "r²SCAN+rVV10": -0.06, "HSE06-D3(BJ)": 0.21, "rev-vdW-DF2": 0.14, "RPBE": 1.13}], "agreement": {"margin": 0.03, "all methods but CCSD(T) on a cluster and RPBE and ωB97M-V on a cluster": {"on_each_member's_sign": {"agree": 2, "disagree": 1}, "on_each_pair's_order": {"agree": 2, "disagree": 0, "too_close_to_tell": 1}}, "all methods": {"on_each_member's_sign": {"agree": 2, "disagree": 1}, "on_each_pair's_order": {"agree": 1, "disagree": 2}}, "HSE06-D3(BJ) against r²SCAN+rVV10": {"on_each_member's_sign": {"agree": 2, "disagree": 1}, "on_each_pair's_order": {"agree": 2, "disagree": 0, "too_close_to_tell": 1}, "mean_difference": 0.293, "mean_absolute_difference_as_percent_of_the_mean_size": 251.4, "mean_absolute_difference_in_changes_between_members_as_percent_of_their_mean_size": 34.6}, "rev-vdW-DF2 against r²SCAN+rVV10": {"on_each_member's_sign": {"agree": 2, "disagree": 1}, "on_each_pair's_order": {"agree": 3, "disagree": 0}, "mean_difference": 0.13, "mean_absolute_difference_as_percent_of_the_mean_size": 111.4, "mean_absolute_difference_in_changes_between_members_as_percent_of_their_mean_size": 53.8}, "RPBE against r²SCAN+rVV10": {"on_each_member's_sign": {"agree": 2, "disagree": 1}, "on_each_pair's_order": {"agree": 1, "disagree": 2}, "mean_difference": 1.02, "mean_absolute_difference_as_percent_of_the_mean_size": 874.3, "mean_absolute_difference_in_changes_between_members_as_percent_of_their_mean_size": 165.4}, "CCSD(T) on a cluster against r²SCAN+rVV10": {"on_each_member's_sign": {"agree": 2, "disagree": 0}, "on_each_pair's_order": {"agree": 1, "disagree": 0}, "mean_difference": 0.5, "mean_absolute_difference_as_percent_of_the_mean_size": 344.8, "mean_absolute_difference_in_changes_between_members_as_percent_of_their_mean_size": 54.5}, "ωB97M-V on a cluster against r²SCAN+rVV10": {"on_each_member's_sign": {"agree": 2, "disagree": 0}, "on_each_pair's_order": {"agree": 1, "disagree": 0}, "mean_difference": 0.305, "mean_absolute_difference_as_percent_of_the_mean_size": 210.3, "mean_absolute_difference_in_changes_between_members_as_percent_of_their_mean_size": 27.3}}}, {"quantity": "the adsorption energy, in eV", "methods_and_checks": [{"for": ["0, (*O)₃SiF, bond to *O (a back bond)", "1, (*O)₂SiF₂, bond to *O (a back bond)"], "about": "Plane-wave PAW DFT on slabs in VASP 6.6.1, with no zero-point terms. A learned potential proposed the structures, r²SCAN+rVV10 converged them, and any other method is a single point on those. Where 17 saddles from the same search were set against experiments, mostly for small molecules on silicon and metals, r²SCAN+rVV10's energy from the gas was off by 0.38 eV on average (70% of their mean size), and too low in 16. Against seven measured activation energies of eliminations from silanes, halodisilanes and germanes in the gas, r²SCAN+rVV10 with zero-point terms was off by 0.18 eV on average (8%), and missed our mark on the changes between like reactions (0.28 eV off, or about 100% of their mean size). On those molecules ωB97M-V (7%) and CCSD(T) (5%) met our marks. The highest step of one atom's removal didn't predict the measured activation energies of eight whole etches of Si and SiO₂, and missed our mark. Three of those, all by halogens or their atoms, had a stage for which no path to a stable product was found, and the other five were off by 0.8 eV on average (about 80%). These checks, and any counts of repeated searches, are from calculations in our DFT code, another code. The quickest 26 of 28 steps that were searched afresh in both codes had the same sort of outcome, though in one a search found only a part of the path. Their r²SCAN+rVV10 barriers and other energies differed by a mean 0.018 eV (under 2%), and by at most 0.05 eV but for two reaction energies (0.13 and 0.28 eV), whose searches probably found different products. The other 2 weren't compared. RPBE has no dispersion term, so can put a state that dispersion binds, as it does a large adsorbed molecule, far too high. The methods' agreement is therefore also counted without it. A value “on a cluster” is a hybrid's on the slab, corrected to the named method on a cluster that is cut from it, and so isn't independent of that hybrid's."}, {"for": ["2, (*O)SiF₃, bond to *O (a back bond)"], "about": "Plane-wave PAW DFT on slabs in VASP 6.6.1, with no zero-point terms. A learned potential proposed the structures, r²SCAN+rVV10 converged them, and any other method is a single point on those. Where 17 saddles from the same search were set against experiments, mostly for small molecules on silicon and metals, r²SCAN+rVV10's energy from the gas was off by 0.38 eV on average (70% of their mean size), and too low in 16. Against seven measured activation energies of eliminations from silanes, halodisilanes and germanes in the gas, r²SCAN+rVV10 with zero-point terms was off by 0.18 eV on average (8%), and missed our mark on the changes between like reactions (0.28 eV off, or about 100% of their mean size). On those molecules ωB97M-V (7%) and CCSD(T) (5%) met our marks. The highest step of one atom's removal didn't predict the measured activation energies of eight whole etches of Si and SiO₂, and missed our mark. Three of those, all by halogens or their atoms, had a stage for which no path to a stable product was found, and the other five were off by 0.8 eV on average (about 80%). These checks, and any counts of repeated searches, are from calculations in our DFT code, another code. The quickest 26 of 28 steps that were searched afresh in both codes had the same sort of outcome, though in one a search found only a part of the path. Their r²SCAN+rVV10 barriers and other energies differed by a mean 0.018 eV (under 2%), and by at most 0.05 eV but for two reaction energies (0.13 and 0.28 eV), whose searches probably found different products. The other 2 weren't compared. RPBE has no dispersion term, so can put a state that dispersion binds, as it does a large adsorbed molecule, far too high. The methods' agreement is therefore also counted without it."}], "members": [{"member": "0, (*O)₃SiF, bond to *O (a back bond)", "r²SCAN+rVV10": -0.74, "CCSD(T) on a cluster": -0.54, "HSE06-D3(BJ)": -0.6, "rev-vdW-DF2": -0.61, "RPBE": -0.18, "ωB97M-V on a cluster": -0.58}, {"member": "1, (*O)₂SiF₂, bond to *O (a back bond)", "r²SCAN+rVV10": -0.71, "CCSD(T) on a cluster": -0.5, "HSE06-D3(BJ)": -0.56, "rev-vdW-DF2": -0.59, "RPBE": -0.13, "ωB97M-V on a cluster": -0.55}, {"member": "2, (*O)SiF₃, bond to *O (a back bond)", "r²SCAN+rVV10": -1.08, "HSE06-D3(BJ)": -0.83, "rev-vdW-DF2": -0.89, "RPBE": -0.11}], "agreement": {"margin": 0.03, "all methods but CCSD(T) on a cluster and RPBE and ωB97M-V on a cluster": {"on_each_member's_sign": {"agree": 3, "disagree": 0}, "on_each_pair's_order": {"agree": 2, "disagree": 0, "too_close_to_tell": 1}}, "all methods": {"on_each_member's_sign": {"agree": 3, "disagree": 0}, "on_each_pair's_order": {"agree": 0, "disagree": 1, "too_close_to_tell": 2}}, "HSE06-D3(BJ) against r²SCAN+rVV10": {"on_each_member's_sign": {"agree": 3, "disagree": 0}, "on_each_pair's_order": {"agree": 2, "disagree": 0, "too_close_to_tell": 1}, "mean_difference": 0.18, "mean_absolute_difference_as_percent_of_the_mean_size": 21.3, "mean_absolute_difference_in_changes_between_members_as_percent_of_their_mean_size": 29.7}, "rev-vdW-DF2 against r²SCAN+rVV10": {"on_each_member's_sign": {"agree": 3, "disagree": 0}, "on_each_pair's_order": {"agree": 2, "disagree": 0, "too_close_to_tell": 1}, "mean_difference": 0.147, "mean_absolute_difference_as_percent_of_the_mean_size": 17.4, "mean_absolute_difference_in_changes_between_members_as_percent_of_their_mean_size": 18.9}, "RPBE against r²SCAN+rVV10": {"on_each_member's_sign": {"agree": 3, "disagree": 0}, "on_each_pair's_order": {"agree": 0, "disagree": 1, "too_close_to_tell": 2}, "mean_difference": 0.703, "mean_absolute_difference_as_percent_of_the_mean_size": 83.4, "mean_absolute_difference_in_changes_between_members_as_percent_of_their_mean_size": 110.8}, "CCSD(T) on a cluster against r²SCAN+rVV10": {"on_each_member's_sign": {"agree": 2, "disagree": 0}, "on_each_pair's_order": {"agree": 0, "disagree": 0, "too_close_to_tell": 1}, "mean_difference": 0.205, "mean_absolute_difference_as_percent_of_the_mean_size": 28.3, "mean_absolute_difference_in_changes_between_members_as_percent_of_their_mean_size": 33.3}, "ωB97M-V on a cluster against r²SCAN+rVV10": {"on_each_member's_sign": {"agree": 2, "disagree": 0}, "on_each_pair's_order": {"agree": 0, "disagree": 0, "too_close_to_tell": 1}, "mean_difference": 0.16, "mean_absolute_difference_as_percent_of_the_mean_size": 22.1, "mean_absolute_difference_in_changes_between_members_as_percent_of_their_mean_size": 0.0}}}, {"quantity": "the reaction energy, in eV", "methods_and_checks": [{"for": ["0, (*O)₃SiF, bond to *O (a back bond)", "1, (*O)₂SiF₂, bond to *O (a back bond)"], "about": "Plane-wave PAW DFT on slabs in VASP 6.6.1, with no zero-point terms. A learned potential proposed the structures, r²SCAN+rVV10 converged them, and any other method is a single point on those. Where 17 saddles from the same search were set against experiments, mostly for small molecules on silicon and metals, r²SCAN+rVV10's energy from the gas was off by 0.38 eV on average (70% of their mean size), and too low in 16. Against seven measured activation energies of eliminations from silanes, halodisilanes and germanes in the gas, r²SCAN+rVV10 with zero-point terms was off by 0.18 eV on average (8%), and missed our mark on the changes between like reactions (0.28 eV off, or about 100% of their mean size). On those molecules ωB97M-V (7%) and CCSD(T) (5%) met our marks. The highest step of one atom's removal didn't predict the measured activation energies of eight whole etches of Si and SiO₂, and missed our mark. Three of those, all by halogens or their atoms, had a stage for which no path to a stable product was found, and the other five were off by 0.8 eV on average (about 80%). These checks, and any counts of repeated searches, are from calculations in our DFT code, another code. The quickest 26 of 28 steps that were searched afresh in both codes had the same sort of outcome, though in one a search found only a part of the path. Their r²SCAN+rVV10 barriers and other energies differed by a mean 0.018 eV (under 2%), and by at most 0.05 eV but for two reaction energies (0.13 and 0.28 eV), whose searches probably found different products. The other 2 weren't compared. RPBE has no dispersion term, so can put a state that dispersion binds, as it does a large adsorbed molecule, far too high. The methods' agreement is therefore also counted without it. A value “on a cluster” is a hybrid's on the slab, corrected to the named method on a cluster that is cut from it, and so isn't independent of that hybrid's."}, {"for": ["2, (*O)SiF₃, bond to *O (a back bond)"], "about": "Plane-wave PAW DFT on slabs in VASP 6.6.1, with no zero-point terms. A learned potential proposed the structures, r²SCAN+rVV10 converged them, and any other method is a single point on those. Where 17 saddles from the same search were set against experiments, mostly for small molecules on silicon and metals, r²SCAN+rVV10's energy from the gas was off by 0.38 eV on average (70% of their mean size), and too low in 16. Against seven measured activation energies of eliminations from silanes, halodisilanes and germanes in the gas, r²SCAN+rVV10 with zero-point terms was off by 0.18 eV on average (8%), and missed our mark on the changes between like reactions (0.28 eV off, or about 100% of their mean size). On those molecules ωB97M-V (7%) and CCSD(T) (5%) met our marks. The highest step of one atom's removal didn't predict the measured activation energies of eight whole etches of Si and SiO₂, and missed our mark. Three of those, all by halogens or their atoms, had a stage for which no path to a stable product was found, and the other five were off by 0.8 eV on average (about 80%). These checks, and any counts of repeated searches, are from calculations in our DFT code, another code. The quickest 26 of 28 steps that were searched afresh in both codes had the same sort of outcome, though in one a search found only a part of the path. Their r²SCAN+rVV10 barriers and other energies differed by a mean 0.018 eV (under 2%), and by at most 0.05 eV but for two reaction energies (0.13 and 0.28 eV), whose searches probably found different products. The other 2 weren't compared. RPBE has no dispersion term, so can put a state that dispersion binds, as it does a large adsorbed molecule, far too high. The methods' agreement is therefore also counted without it."}], "members": [{"member": "0, (*O)₃SiF, bond to *O (a back bond)", "note": "It's to the lowest product found, which is at another bond or site than the path. The path's own is +0.03 eV in r²SCAN+rVV10.", "r²SCAN+rVV10": -0.4, "HSE06-D3(BJ)": -0.25, "rev-vdW-DF2": -0.3, "RPBE": -0.03}, {"member": "1, (*O)₂SiF₂, bond to *O (a back bond)", "note": "It's to the lowest product found, which is at another bond or site than the path. The path's own is -0.28 eV in r²SCAN+rVV10.", "r²SCAN+rVV10": -0.52, "HSE06-D3(BJ)": -0.4, "rev-vdW-DF2": -0.46, "RPBE": -0.29}, {"member": "2, (*O)SiF₃, bond to *O (a back bond)", "note": "It's to the lowest product found. The path's own is -0.08 eV in r²SCAN+rVV10.", "r²SCAN+rVV10": -0.18, "HSE06-D3(BJ)": -0.16, "rev-vdW-DF2": -0.19, "RPBE": -0.54}], "agreement": {"margin": 0.03, "all methods but RPBE": {"on_each_member's_sign": {"agree": 3, "disagree": 0}, "on_each_pair's_order": {"agree": 3, "disagree": 0}}, "all methods": {"on_each_member's_sign": {"agree": 2, "disagree": 0, "too_close_to_tell": 1}, "on_each_pair's_order": {"agree": 1, "disagree": 2}}, "HSE06-D3(BJ) against r²SCAN+rVV10": {"on_each_member's_sign": {"agree": 3, "disagree": 0}, "on_each_pair's_order": {"agree": 3, "disagree": 0}, "mean_difference": 0.0967, "mean_absolute_difference_as_percent_of_the_mean_size": 26.4, "mean_absolute_difference_in_changes_between_members_as_percent_of_their_mean_size": 38.2}, "rev-vdW-DF2 against r²SCAN+rVV10": {"on_each_member's_sign": {"agree": 3, "disagree": 0}, "on_each_pair's_order": {"agree": 3, "disagree": 0}, "mean_difference": 0.05, "mean_absolute_difference_as_percent_of_the_mean_size": 15.5, "mean_absolute_difference_in_changes_between_members_as_percent_of_their_mean_size": 32.4}, "RPBE against r²SCAN+rVV10": {"on_each_member's_sign": {"agree": 2, "disagree": 0, "too_close_to_tell": 1}, "on_each_pair's_order": {"agree": 1, "disagree": 2}, "mean_difference": 0.08, "mean_absolute_difference_as_percent_of_the_mean_size": 87.3, "mean_absolute_difference_in_changes_between_members_as_percent_of_their_mean_size": 214.7}}}]}